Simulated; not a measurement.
{"formula": "YNb2Mn9", "space_group": "C2/m", "property": "orbital make-up of the electronic states", "method": {"name": "r²SCAN, with Löwdin's projections of the states", "program": "our DFT code", "known_error": "In our tests on 61 crystals, our DFT code and VASP agreed within 0.05 eV on a centre and 1 point on a share nine times in ten, but another choice of orbitals often changes a share by 10 to 60% of itself, and typically moves a centre by 0.1 eV, or by 0.3 for an early metal's d and 0.7 for a metal's p."}, "notes": ["Our DFT code projects the states on free atoms' orbitals, made orthogonal by Löwdin's method, and our own script averages over energy, so counts and shares are approximate.", "A shell's centre is the mean energy of the middle 80% of its filled states, over all its element's atoms, and its marks are the means around their 10% and 90% points. Its count includes its share of the bonds, so a formally empty shell has one too.", "Energies are from the Fermi level, and states are counted down to −12 eV, or −17 for Y 4d and Nb 4d. A shell may have gaps between its marks, so its centre is a mean and needn't be a level. Weight in a distant band can pull a mark far out, and the centre too.", "Densities of states are of both spins, and are converged to about 5%, except beside narrow peaks and in dips. Those at the Fermi level are averaged over about 0.1 eV, so beside a steep edge they take in its tail.", "The rest of the states lies in shells that aren't named, such as most elements' outer s, or in no orbital, as between the atoms. Most metals' empty p shells aren't projected on, so their neighbours' counts and shares take in part of that weight.", "The d shell of Y is wide enough to take in part of the neighbours' states, so its weight in the filled states and at the Fermi level can be too high.", "The remaining notes are on the crystal's structure and ground state.", "r²SCAN can give a metal moments that are too large, or that the real one lacks, and can choose the wrong order.", "r²SCAN's large moments on Mn made several metals' volumes over 5% too large in our tests."], "structure": {"cell": {"a": 8.852, "b": 5.183, "c": 8.761, "beta": 109.98}, "sites": [["Y", "2a", 0, 0, 0], ["Nb", "4i", 0.1295, 0, 0.4289], ["Mn", "2d", 0, 0.5, 0.5], ["Mn", "4i", 0.3373, 0, 0.0122], ["Mn", "4i", 0.4058, 0, 0.731], ["Mn", "8j", 0.1705, 0.2476, 0.7405]], "relaxed_in": "r²SCAN", "starting_structure": "a calculated one from the Alexandria database"}, "values": {"filled_shells": {"Y 4d": {"electrons_per_atom": 2.5, "centre_eV": -2.02, "lower_mark_eV": -4.6, "upper_mark_eV": -0.4}, "Nb 4d": {"electrons_per_atom": 4.4, "centre_eV": -1.86, "lower_mark_eV": -4.2, "upper_mark_eV": -0.5}, "Mn 3d": {"electrons_per_atom": 5.6, "centre_eV": -3.01, "lower_mark_eV": -4.2, "upper_mark_eV": -1.0}}, "states_at_the_fermi_level_per_eV_per_atom": 0.49, "mean_states_per_eV_per_atom_in_ranges_from_the_fermi_level": {"−1.5 to 0 eV": 0.94, "−0.3 to 0 eV": 0.65, "0 to 0.3 eV": 0.62, "0 to 1.5 eV": 1.16}, "shares_at_the_fermi_level_percent": {"Mn 3d": 51, "Nb 4d": 21, "Y 4d": 8, "the rest": 19}, "states_at_the_fermi_level_per_eV_per_atom_of_its_element": {"Y 4d": 0.46, "Nb 4d": 0.63, "Mn 3d": 0.34}}, "ground_state": {"method": "r²SCAN", "program": "our DFT code", "energy_above_hull_meV_per_atom": 50, "magnetic_order": "antiferromagnetic"}, "notes_on_the_results": {"notes": ["Within 1.5 eV of the Fermi level the density of states, per eV and atom and averaged over about 0.1 eV, is highest (1.51) at +0.70 eV. Within 1.5 eV of the Fermi level it is lowest (0.49) at the Fermi level.", "The remaining notes are on the crystal's structure and ground state.", "The crystal's relaxation began in space group R-3m with 12 atoms in the primitive cell, and didn't keep that symmetry."]}, "run_times": {"this_property": ["Our DFT code, r²SCAN single point with density of states (24 atoms, 196 k-points, 1,352-point k-mesh for the density of states, spin-polarised): 4.2 min on 16 vCPUs (AMD EPYC)."]}}